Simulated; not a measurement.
{"formula": "Hf7Co2Sn2", "space_group": "Imm2", "property": "magnetic ground state among collinear orders", "method": {"name": "r²SCAN", "program": "dft", "known_error": "On metals of V to Ni other than oxides and halides in our tests, it told rightly whether a magnet has a net moment or is an antiferromagnet in 82 of 96, made strong magnets' net moments 14% too large on average, and gave moments to 13 of 22 that have no magnetic order. Its competing phases and elements may have used any of our builds. Put on one zero, their energies agreed within 0.13 meV per atom in nine of ten, but about one magnetic run in fifty ended in another state."}, "notes": ["The values leave out spin–orbit coupling.", "r²SCAN puts the magnetic metals Cr, Fe and Co too low in energy beside many of their compounds, so one that has been made can seem unstable, most of all where that element is among its competing phases."], "structure": {"cell": {"a": 3.336, "b": 14.833, "c": 9.05}, "sites": [["Hf", "2a", 0, 0, 0], ["Hf", "4d", 0, 0.1428, 0.4399], ["Hf", "4d", 0, 0.3218, 0.6438], ["Hf", "4d", 0, 0.343, 0.2783], ["Co", "4d", 0, 0.2312, 0.9541], ["Sn", "2a", 0, 0, 0.6705], ["Sn", "2b", 0, 0.5, 0.7857]], "relaxed_in": "r²SCAN", "starting_structure": "a calculated one from the Alexandria database"}, "values": {"magnetic_order": "none", "kind_of_order_is_decided_in_this_method": true, "net_moment_μB_per_formula_unit": 0.0}, "ground_state": {"method": "r²SCAN", "program": "dft", "energy_above_hull_meV_per_atom": 111}, "notes_on_the_results": {"notes": ["No lower state came from starting with parallel or opposed spins."]}}